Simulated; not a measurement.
{"material": "amorphous Lu₀.₇Zr₀.₃O₁.₆₅ on 4H-SiC", "family": "amorphous insulators on GaN and silicon carbide", "design": {"channel": "4H-SiC", "host": "Lu", "guest": "Zr", "share": 0.3, "nitrogen": 0}, "what": "one periodic stack of amorphous Lu₀.₇Zr₀.₃O₁.₆₅ and 4H-SiC(0001), with two interfaces", "formula": "Lu24Zr10C120H24O68Si120", "method": "Quenched from the melt with the learned potential PET-MAD, and partly relaxed in r²SCAN with the channel's inner planes held. The barriers use this stack's line-up, HSE06 edges for the channel, and dielectric-dependent PBE0 edges for the vibrating glass. The channel is two mirrored halves, whose backs are capped with hydrogen and face each other across a gap.", "check_against_measurements": {"summary": "Barriers for holes were compared with 18 photoemission values from three groups, mostly of simple oxides on GaN. A change of insulator within one group's values was 0.63 eV off, against 1.03 eV for predicting no change, but among the metal oxides alone it was hardly better than predicting no change. Barriers for electrons failed the same check (1.6 eV off, no better than no change), and oxynitrides, the interface's own dipole and the other properties are unchecked.", "properties": {"barrier for holes": {"bar": "missed, with an error in a change of 0.63 eV, where 0.5 was allowed and predicting no change gives 1.03", "least_change_taken_as_resolved": "0.65 eV"}}, "failed": {"barrier for electrons": "an error in a change of 1.63 eV, against a bar of 0.50 and 1.60 for predicting no change"}}, "known_limit": "Against 12 measured cases on GaN and SiC, ten of this method's conduction edges were within about 0.8 eV, as often high as low. MgO's was about 3 eV too low, and that of an oxide of Al and Ti 1.5 eV too high. So a change in the barrier for electrons between insulators was no better than predicting none.", "caveats": ["By our own rule, a cell is partly crystallised if its cations' strongest Bragg peak is over half a perfect crystal's. Glassy ones have 0.15 to 0.4 of it, and some lie between.", "The hybrid's gaps of these glasses can miss those of real films by about 2 eV either way. Silica's is 9.9 eV against a measured 8.9 (Afanas'ev and Stesmans, 2000), and MgO's barriers on GaN are 2.3 eV for holes and 0.1 for electrons, against a measured 1.2 and 2.8 (Supardan and colleagues, 2019)."], "quench_ps": 13.8, "partly_crystallised": false, "strongest_bragg_peak_of_the_cations": 0.346, "barriers_ev": {"electrons": 0.075, "holes": 2.61}, "r2scan_gap_at_one_k_point_ev": 2.447, "largest_force_left_ev_angstrom": 0.075, "structure_from_learned_potential": {"lattice_angstrom": [[9.228, 5.328, 0.0], [-9.228, 5.328, 0.0], [0.0, 0.0, 43.945]], "sites_fractional": [["Si", 0.9991, 0.5006, 0.6221], ["Si", 0.1669, 0.8324, 0.6248], ["Si", 0.9986, 0.9955, 0.6255], ["Si", 0.1623, 0.331, 0.6233], ["Si", 0.3317, 0.6659, 0.6241], ["Si", 0.3325, 0.1644, 0.6245], ["Si", 0.4947, 0.4957, 0.622], ["Si", 0.6683, 0.8274, 0.624], ["Si", 0.5009, 0.9967, 0.6242], ["Si", 0.6588, 0.3308, 0.6225], ["Si", 0.8376, 0.6672, 0.6235], ["Si", 0.8293, 0.1676, 0.6236], ["C", 0.1671, 0.6671, 0.6092], ["C", 0.3342, 0.9988, 0.6104], ["C", 0.1651, 0.1644, 0.6104], ["C", 0.3291, 0.4985, 0.6093], ["C", 0.501, 0.8304, 0.6099], ["C", 0.494, 0.3302, 0.6083], ["C", 0.6666, 0.662, 0.6093], ["C", 0.8324, 0.999, 0.6105], ["C", 0.6629, 0.165, 0.6091], ["C", 0.8305, 0.4976, 0.6091], ["C", 0.0016, 0.8333, 0.6093], ["C", 0.998, 0.3324, 0.6089], ["Si", 0.167, 0.6672, 0.5663], ["Si", 0.3335, 1.0, 0.5669], ["Si", 0.1663, 0.166, 0.5668], ["Si", 0.3323, 0.4998, 0.5662], ["Si", 0.5003, 0.8329, 0.5667], ["Si", 0.4986, 0.3324, 0.5658], ["Si", 0.6669, 0.666, 0.5663], ["Si", 0.8332, 0.9997, 0.567], ["Si", 0.6658, 0.1661, 0.5663], ["Si", 0.8327, 0.4997, 0.5662], ["Si", 0.0005, 0.8336, 0.5666], ["Si", 0.9997, 0.333, 0.5661], ["C", 0.1667, 0.5, 0.5521], ["C", 0.3333, 0.8333, 0.5521], ["C", 0.1667, 1.0, 0.5521], ["C", 0.3333, 0.3333, 0.5521], ["C", 0.5, 0.6667, 0.5521], ["C", 0.5, 0.1667, 0.5521], ["C", 0.6667, 0.5, 0.5521], ["C", 0.8333, 0.8333, 0.5521], ["C", 0.6667, 1.0, 0.5521], ["C", 0.8333, 0.3333, 0.5521], ["C", 0.0, 0.6667, 0.5521], ["C", 0.0, 0.1667, 0.5521], ["Si", 0.1667, 0.5, 0.509], ["Si", 0.3333, 0.8333, 0.509], ["Si", 0.1667, 1.0, 0.509], ["Si", 0.3333, 0.3333, 0.509], ["Si", 0.5, 0.6667, 0.509], ["Si", 0.5, 0.1667, 0.509], ["Si", 0.6667, 0.5, 0.509], ["Si", 0.8333, 0.8333, 0.509], ["Si", 0.6667, 1.0, 0.509], ["Si", 0.8333, 0.3333, 0.509], ["Si", 0.0, 0.6667, 0.509], ["Si", 0.0, 0.1667, 0.509], ["C", 0.1667, 0.6667, 0.4947], ["C", 0.3333, 0.0, 0.4947], ["C", 0.1667, 0.1667, 0.4947], ["C", 0.3333, 0.5, 0.4947], ["C", 0.5, 0.8333, 0.4947], ["C", 0.5, 0.3333, 0.4947], ["C", 0.6667, 0.6667, 0.4947], ["C", 0.8333, 0.0, 0.4947], ["C", 0.6667, 0.1667, 0.4947], ["C", 0.8333, 0.5, 0.4947], ["C", 0.0, 0.8333, 0.4947], ["C", 0.0, 0.3333, 0.4947], ["Si", 0.1667, 0.6667, 0.4517], ["Si", 0.3333, 0.0, 0.4517], ["Si", 0.1667, 0.1667, 0.4517], ["Si", 0.3333, 0.5, 0.4517], ["Si", 0.5, 0.8333, 0.4517], ["Si", 0.5, 0.3333, 0.4517], ["Si", 0.6667, 0.6667, 0.4517], ["Si", 0.8333, 0.0, 0.4517], ["Si", 0.6667, 0.1667, 0.4517], ["Si", 0.8333, 0.5, 0.4517], ["Si", 0.0, 0.8333, 0.4517], ["Si", 0.0, 0.3333, 0.4517], ["C", 1.0, 0.5, 0.4375], ["C", 0.1667, 0.8333, 0.4375], ["C", 0.0, 0.0, 0.4375], ["C", 0.1667, 0.3333, 0.4375], ["C", 0.3333, 0.6667, 0.4375], ["C", 0.3333, 0.1667, 0.4375], ["C", 0.5, 0.5, 0.4375], ["C", 0.6667, 0.8333, 0.4375], ["C", 0.5, 1.0, 0.4375], ["C", 0.6667, 0.3333, 0.4375], ["C", 0.8333, 0.6667, 0.4375], ["C", 0.8333, 0.1667, 0.4375], ["Si", 1.0, 0.5, 0.3944], ["Si", 0.1667, 0.8333, 0.3944], ["Si", 0.0, 0.0, 0.3944], ["Si", 0.1667, 0.3333, 0.3944], ["Si", 0.3333, 0.6667, 0.3944], ["Si", 0.3333, 0.1667, 0.3944], ["Si", 0.5, 0.5, 0.3944], ["Si", 0.6667, 0.8333, 0.3944], ["Si", 0.5, 1.0, 0.3944], ["Si", 0.6667, 0.3333, 0.3944], ["Si", 0.8333, 0.6667, 0.3944], ["Si", 0.8333, 0.1667, 0.3944], ["C", 0.1667, 0.6667, 0.3801], ["C", 0.3333, 0.0, 0.3801], ["C", 0.1667, 0.1667, 0.3801], ["C", 0.3333, 0.5, 0.3801], ["C", 0.5, 0.8333, 0.3801], ["C", 0.5, 0.3333, 0.3801], ["C", 0.6667, 0.6667, 0.3801], ["C", 0.8333, 0.0, 0.3801], ["C", 0.6667, 0.1667, 0.3801], ["C", 0.8333, 0.5, 0.3801], ["C", 0.0, 0.8333, 0.3801], ["C", 0.0, 0.3333, 0.3801], ["H", 0.1667, 0.6667, 0.3557], ["H", 0.3333, 0.0, 0.3557], ["H", 0.1667, 0.1667, 0.3557], ["H", 0.3333, 0.5, 0.3557], ["H", 0.5, 0.8333, 0.3557], ["H", 0.5, 0.3333, 0.3557], ["H", 0.6667, 0.6667, 0.3557], ["H", 0.8333, 0.0, 0.3557], ["H", 0.6667, 0.1667, 0.3557], ["H", 0.8333, 0.5, 0.3557], ["H", 0.0, 0.8333, 0.3557], ["H", 0.0, 0.3333, 0.3557], ["Si", 0.9999, 0.5025, 0.9989], ["Si", 0.1651, 0.8372, 0.9975], ["Si", 0.9975, 0.0028, 0.0016], ["Si", 0.1707, 0.3443, 0.9997], ["Si", 0.332, 0.6769, 0.0027], ["Si", 0.3258, 0.1646, 0.9992], ["Si", 0.4975, 0.5099, 0.0003], ["Si", 0.6688, 0.8385, 0.0009], ["Si", 0.4967, 0.0043, 0.9987], ["Si", 0.6641, 0.3361, 0.9995], ["Si", 0.833, 0.6663, 0.9993], ["Si", 0.834, 0.1701, 0.9991], ["C", 0.1623, 0.6712, 0.0143], ["C", 0.3305, 0.0018, 0.0137], ["C", 0.1653, 0.1722, 0.014], ["C", 0.333, 0.5077, 0.0153], ["C", 0.5027, 0.8409, 0.0147], ["C", 0.4954, 0.3365, 0.0126], ["C", 0.6679, 0.67, 0.0141], ["C", 0.8327, 0.0046, 0.0152], ["C", 0.666, 0.17, 0.0132], ["C", 0.8316, 0.5007, 0.014], ["C", 0.9986, 0.8346, 0.0137], ["C", 0.0005, 0.3364, 0.0137], ["Si", 0.1652, 0.6677, 0.0571], ["Si", 0.3326, 0.9999, 0.0568], ["Si", 0.1666, 0.1679, 0.0572], ["Si", 0.3331, 0.5009, 0.0578], ["Si", 0.5009, 0.8352, 0.0575], ["Si", 0.4991, 0.3337, 0.0566], ["Si", 0.6671, 0.6671, 0.0572], ["Si", 0.8331, 0.001, 0.0577], ["Si", 0.6666, 0.1671, 0.0567], ["Si", 0.8332, 0.5001, 0.057], ["Si", 1.0, 0.833, 0.0569], ["Si", 1.0, 0.3337, 0.0569], ["C", 0.1667, 0.5, 0.0715], ["C", 0.3333, 0.8333, 0.0715], ["C", 0.1667, 1.0, 0.0715], ["C", 0.3333, 0.3333, 0.0715], ["C", 0.5, 0.6667, 0.0715], ["C", 0.5, 0.1667, 0.0715], ["C", 0.6667, 0.5, 0.0715], ["C", 0.8333, 0.8333, 0.0715], ["C", 0.6667, 1.0, 0.0715], ["C", 0.8333, 0.3333, 0.0715], ["C", 0.0, 0.6667, 0.0715], ["C", 0.0, 0.1667, 0.0715], ["Si", 0.1667, 0.5, 0.1146], ["Si", 0.3333, 0.8333, 0.1146], ["Si", 0.1667, 1.0, 0.1146], ["Si", 0.3333, 0.3333, 0.1146], ["Si", 0.5, 0.6667, 0.1146], ["Si", 0.5, 0.1667, 0.1146], ["Si", 0.6667, 0.5, 0.1146], ["Si", 0.8333, 0.8333, 0.1146], ["Si", 0.6667, 1.0, 0.1146], ["Si", 0.8333, 0.3333, 0.1146], ["Si", 0.0, 0.6667, 0.1146], ["Si", 0.0, 0.1667, 0.1146], ["C", 0.1667, 0.6667, 0.1289], ["C", 0.3333, 0.0, 0.1289], ["C", 0.1667, 0.1667, 0.1289], ["C", 0.3333, 0.5, 0.1289], ["C", 0.5, 0.8333, 0.1289], ["C", 0.5, 0.3333, 0.1289], ["C", 0.6667, 0.6667, 0.1289], ["C", 0.8333, 0.0, 0.1289], ["C", 0.6667, 0.1667, 0.1289], ["C", 0.8333, 0.5, 0.1289], ["C", 0.0, 0.8333, 0.1289], ["C", 0.0, 0.3333, 0.1289], ["Si", 0.1667, 0.6667, 0.1719], ["Si", 0.3333, 0.0, 0.1719], ["Si", 0.1667, 0.1667, 0.1719], ["Si", 0.3333, 0.5, 0.1719], ["Si", 0.5, 0.8333, 0.1719], ["Si", 0.5, 0.3333, 0.1719], ["Si", 0.6667, 0.6667, 0.1719], ["Si", 0.8333, 0.0, 0.1719], ["Si", 0.6667, 0.1667, 0.1719], ["Si", 0.8333, 0.5, 0.1719], ["Si", 0.0, 0.8333, 0.1719], ["Si", 0.0, 0.3333, 0.1719], ["C", 1.0, 0.5, 0.1861], ["C", 0.1667, 0.8333, 0.1861], ["C", 0.0, 0.0, 0.1861], ["C", 0.1667, 0.3333, 0.1861], ["C", 0.3333, 0.6667, 0.1861], ["C", 0.3333, 0.1667, 0.1861], ["C", 0.5, 0.5, 0.1861], ["C", 0.6667, 0.8333, 0.1861], ["C", 0.5, 1.0, 0.1861], ["C", 0.6667, 0.3333, 0.1861], ["C", 0.8333, 0.6667, 0.1861], ["C", 0.8333, 0.1667, 0.1861], ["Si", 1.0, 0.5, 0.2292], ["Si", 0.1667, 0.8333, 0.2292], ["Si", 0.0, 0.0, 0.2292], ["Si", 0.1667, 0.3333, 0.2292], ["Si", 0.3333, 0.6667, 0.2292], ["Si", 0.3333, 0.1667, 0.2292], ["Si", 0.5, 0.5, 0.2292], ["Si", 0.6667, 0.8333, 0.2292], ["Si", 0.5, 1.0, 0.2292], ["Si", 0.6667, 0.3333, 0.2292], ["Si", 0.8333, 0.6667, 0.2292], ["Si", 0.8333, 0.1667, 0.2292], ["C", 0.1667, 0.6667, 0.2435], ["C", 0.3333, 0.0, 0.2435], ["C", 0.1667, 0.1667, 0.2435], ["C", 0.3333, 0.5, 0.2435], ["C", 0.5, 0.8333, 0.2435], ["C", 0.5, 0.3333, 0.2435], ["C", 0.6667, 0.6667, 0.2435], ["C", 0.8333, 0.0, 0.2435], ["C", 0.6667, 0.1667, 0.2435], ["C", 0.8333, 0.5, 0.2435], ["C", 0.0, 0.8333, 0.2435], ["C", 0.0, 0.3333, 0.2435], ["H", 0.1667, 0.6667, 0.2679], ["H", 0.3333, 0.0, 0.2679], ["H", 0.1667, 0.1667, 0.2679], ["H", 0.3333, 0.5, 0.2679], ["H", 0.5, 0.8333, 0.2679], ["H", 0.5, 0.3333, 0.2679], ["H", 0.6667, 0.6667, 0.2679], ["H", 0.8333, 0.0, 0.2679], ["H", 0.6667, 0.1667, 0.2679], ["H", 0.8333, 0.5, 0.2679], ["H", 0.0, 0.8333, 0.2679], ["H", 0.0, 0.3333, 0.2679], ["O", 0.0028, 0.8048, 0.8394], ["O", 0.4869, 0.5244, 0.9628], ["O", 0.5208, 0.7552, 0.9126], ["O", 0.6095, 0.0405, 0.8865], ["Zr", 0.8842, 0.3919, 0.8092], ["O", 0.7889, 0.7604, 0.889], ["O", 0.6822, 0.8447, 0.9635], ["Lu", 0.4463, 0.0849, 0.6972], ["O", 0.1453, 0.6796, 0.723], ["O", 0.8152, 0.5582, 0.7147], ["Zr", 0.2101, 0.4471, 0.8695], ["O", 0.506, 0.9872, 0.6619], ["O", 0.4366, 0.8967, 0.8285], ["O", 0.1574, 0.3297, 0.6615], ["Zr", 0.4232, 0.3315, 0.8156], ["O", 0.5475, 0.4693, 0.7822], ["O", 0.2649, 0.299, 0.7785], ["Lu", 0.0386, 0.7862, 0.6991], ["O", 0.1864, 0.3629, 0.962], ["O", 0.0773, 0.9999, 0.9091], ["O", 0.2639, 0.8959, 0.8825], ["Lu", 0.4164, 0.8216, 0.8771], ["O", 0.5762, 0.4425, 0.8464], ["O", 0.2609, 0.3272, 0.8401], ["O", 0.3668, 0.4391, 0.9027], ["O", 0.7932, 0.0196, 0.7211], ["O", 0.6397, 0.3274, 0.6593], ["O", 0.0465, 0.4079, 0.8376], ["O", 0.864, 0.5549, 0.7896], ["O", 0.9579, 0.3275, 0.714], ["Lu", 0.0743, 0.2207, 0.8106], ["O", 0.8398, 0.0305, 0.9078], ["O", 0.48, 0.4842, 0.6594], ["O", 0.907, 0.0856, 0.8435], ["O", 0.1703, 0.8322, 0.6617], ["Lu", 0.2365, 0.9351, 0.8292], ["O", 0.6, 0.6988, 0.7239], ["O", 0.1113, 0.0339, 0.8053], ["O", 0.8498, 0.6741, 0.6607], ["Zr", 0.3196, 0.3236, 0.6905], ["Lu", 0.5328, 0.7728, 0.8095], ["Zr", 0.2922, 0.8215, 0.7528], ["Lu", 0.5149, 0.8122, 0.6899], ["O", 0.655, 0.9869, 0.7819], ["Zr", 0.5591, 0.0894, 0.804], ["O", 0.7431, 0.7792, 0.7988], ["O", 0.3319, 0.693, 0.9662], ["O", 0.6458, 0.4603, 0.9063], ["Lu", 0.7486, 0.8606, 0.753], ["O", 0.4374, 0.6471, 0.8502], ["O", 0.6493, 0.2389, 0.7207], ["O", 0.2406, 0.6085, 0.8979], ["Lu", 0.8325, 0.4742, 0.9326], ["O", 0.9918, 0.0026, 0.9645], ["O", 0.2388, 0.9597, 0.7234], ["O", 0.4358, 0.1593, 0.8324], ["O", 0.6683, 0.8056, 0.6612], ["Lu", 0.952, 0.937, 0.8674], ["O", 0.387, 0.6912, 0.7723], ["Zr", 0.9367, 0.7702, 0.7958], ["O", 0.8296, 0.1851, 0.6604], ["Zr", 0.2503, 0.9871, 0.9233], ["Lu", 0.8408, 0.8312, 0.935], ["O", 0.3321, 0.6672, 0.6617], ["O", 0.729, 0.2334, 0.8371], ["O", 0.3087, 0.4901, 0.7116], ["Lu", 0.9635, 0.137, 0.6901], ["Lu", 0.5943, 0.2751, 0.8749], ["O", 0.9568, 0.8722, 0.7519], ["Lu", 0.0294, 0.1809, 0.9356], ["O", 0.4197, 0.1695, 0.9062], ["Lu", 0.6418, 0.9861, 0.9342], ["Lu", 0.4733, 0.343, 0.9373], ["Lu", 0.5794, 0.5899, 0.8795], ["Lu", 0.6745, 0.4249, 0.7508], ["O", 0.9998, 0.5051, 0.6593], ["O", 0.4926, 0.0067, 0.9616], ["O", 0.4935, 0.3917, 0.7193], ["Zr", 0.833, 0.1749, 0.8754], ["O", 0.4643, 0.9189, 0.7238], ["O", 0.6571, 0.3415, 0.9619], ["O", 0.3394, 0.1709, 0.6626], ["O", 0.387, 0.0433, 0.7773], ["O", 0.0506, 0.2915, 0.8936], ["Lu", 0.8128, 0.3728, 0.6872], ["Lu", 0.1856, 0.0716, 0.7572], ["O", 0.997, 0.9908, 0.6625], ["O", 0.8075, 0.3336, 0.8954], ["Lu", 0.4057, 0.5089, 0.7532], ["O", 0.1682, 0.85, 0.9601], ["O", 0.1488, 0.8018, 0.7876], ["Zr", 0.3526, 0.5829, 0.9339], ["O", 0.8325, 0.6604, 0.9613], ["O", 0.994, 0.497, 0.9623], ["O", 0.9522, 0.2906, 0.7822], ["Lu", 0.7881, 0.1839, 0.7465], ["O", 0.8374, 0.1611, 0.9615], ["Lu", 0.6622, 0.5985, 0.6885], ["O", 0.3115, 0.1547, 0.9617], ["O", 0.1595, 0.1778, 0.7167], ["O", 0.6963, 0.2755, 0.7804], ["Lu", 0.1492, 0.5219, 0.6936]]}, "structure_after_r2scan": {"lattice_angstrom": [[9.228, 5.328, 0.0], [-9.228, 5.328, 0.0], [0.0, 0.0, 43.945]], "sites_fractional": [["Si", 0.0001, 0.5006, 0.6228], ["Si", 0.1692, 0.8327, 0.6249], ["Si", 0.0008, 0.9955, 0.6244], ["Si", 0.1646, 0.3296, 0.6232], ["Si", 0.3309, 0.6644, 0.6236], ["Si", 0.3357, 0.1629, 0.6239], ["Si", 0.496, 0.4965, 0.622], ["Si", 0.6677, 0.828, 0.6246], ["Si", 0.502, 0.9954, 0.6244], ["Si", 0.6633, 0.3371, 0.6225], ["Si", 0.841, 0.6698, 0.6236], ["Si", 0.8316, 0.1652, 0.6234], ["C", 0.1666, 0.6662, 0.6093], ["C", 0.3358, 0.9979, 0.6101], ["C", 0.168, 0.1644, 0.6102], ["C", 0.3302, 0.4977, 0.6092], ["C", 0.5009, 0.8294, 0.6098], ["C", 0.4964, 0.331, 0.6084], ["C", 0.6682, 0.6629, 0.6098], ["C", 0.8331, 0.9978, 0.6102], ["C", 0.6655, 0.1674, 0.6101], ["C", 0.8342, 0.5003, 0.609], ["C", 0.0039, 0.8336, 0.6091], ["C", 0.9998, 0.3322, 0.6095], ["Si", 0.1666, 0.6669, 0.5664], ["Si", 0.3336, 0.9995, 0.5668], ["Si", 0.167, 0.1661, 0.5667], ["Si", 0.3324, 0.4995, 0.5662], ["Si", 0.5001, 0.8326, 0.5667], ["Si", 0.499, 0.3325, 0.5659], ["Si", 0.6672, 0.6661, 0.5665], ["Si", 0.833, 0.9993, 0.5669], ["Si", 0.6662, 0.1666, 0.5667], ["Si", 0.8336, 0.5003, 0.5662], ["Si", 0.0008, 0.8334, 0.5664], ["Si", 0.0001, 0.3332, 0.5663], ["C", 0.1667, 0.5, 0.5521], ["C", 0.3333, 0.8333, 0.5521], ["C", 0.1667, 1.0, 0.5521], ["C", 0.3333, 0.3333, 0.5521], ["C", 0.5, 0.6667, 0.5521], ["C", 0.5, 0.1667, 0.5521], ["C", 0.6667, 0.5, 0.5521], ["C", 0.8333, 0.8333, 0.5521], ["C", 0.6667, 1.0, 0.5521], ["C", 0.8333, 0.3333, 0.5521], ["C", 0.0, 0.6667, 0.5521], ["C", 0.0, 0.1667, 0.5521], ["Si", 0.1667, 0.5, 0.509], ["Si", 0.3333, 0.8333, 0.509], ["Si", 0.1667, 1.0, 0.509], ["Si", 0.3333, 0.3333, 0.509], ["Si", 0.5, 0.6667, 0.509], ["Si", 0.5, 0.1667, 0.509], ["Si", 0.6667, 0.5, 0.509], ["Si", 0.8333, 0.8333, 0.509], ["Si", 0.6667, 1.0, 0.509], ["Si", 0.8333, 0.3333, 0.509], ["Si", 0.0, 0.6667, 0.509], ["Si", 0.0, 0.1667, 0.509], ["C", 0.1667, 0.6667, 0.4947], ["C", 0.3333, 0.0, 0.4947], ["C", 0.1667, 0.1667, 0.4947], ["C", 0.3333, 0.5, 0.4947], ["C", 0.5, 0.8333, 0.4947], ["C", 0.5, 0.3333, 0.4947], ["C", 0.6667, 0.6667, 0.4947], ["C", 0.8333, 0.0, 0.4947], ["C", 0.6667, 0.1667, 0.4947], ["C", 0.8333, 0.5, 0.4947], ["C", 0.0, 0.8333, 0.4947], ["C", 0.0, 0.3333, 0.4947], ["Si", 0.1667, 0.6667, 0.4517], ["Si", 0.3333, 0.0, 0.4517], ["Si", 0.1667, 0.1667, 0.4517], ["Si", 0.3333, 0.5, 0.4517], ["Si", 0.5, 0.8333, 0.4517], ["Si", 0.5, 0.3333, 0.4517], ["Si", 0.6667, 0.6667, 0.4517], ["Si", 0.8333, 0.0, 0.4517], ["Si", 0.6667, 0.1667, 0.4517], ["Si", 0.8333, 0.5, 0.4517], ["Si", 0.0, 0.8333, 0.4517], ["Si", 0.0, 0.3333, 0.4517], ["C", 1.0, 0.5, 0.4375], ["C", 0.1667, 0.8333, 0.4375], ["C", 0.0, 0.0, 0.4375], ["C", 0.1667, 0.3333, 0.4375], ["C", 0.3333, 0.6667, 0.4375], ["C", 0.3333, 0.1667, 0.4375], ["C", 0.5, 0.5, 0.4375], ["C", 0.6667, 0.8333, 0.4375], ["C", 0.5, 1.0, 0.4375], ["C", 0.6667, 0.3333, 0.4375], ["C", 0.8333, 0.6667, 0.4375], ["C", 0.8333, 0.1667, 0.4375], ["Si", 1.0, 0.5, 0.3944], ["Si", 0.1667, 0.8333, 0.3944], ["Si", 0.0, 0.0, 0.3944], ["Si", 0.1667, 0.3333, 0.3944], ["Si", 0.3333, 0.6667, 0.3944], ["Si", 0.3333, 0.1667, 0.3944], ["Si", 0.5, 0.5, 0.3944], ["Si", 0.6667, 0.8333, 0.3944], ["Si", 0.5, 1.0, 0.3944], ["Si", 0.6667, 0.3333, 0.3944], ["Si", 0.8333, 0.6667, 0.3944], ["Si", 0.8333, 0.1667, 0.3944], ["C", 0.1667, 0.6667, 0.3801], ["C", 0.3333, 0.0, 0.3801], ["C", 0.1667, 0.1667, 0.3801], ["C", 0.3333, 0.5, 0.3801], ["C", 0.5, 0.8333, 0.3801], ["C", 0.5, 0.3333, 0.3801], ["C", 0.6667, 0.6667, 0.3801], ["C", 0.8333, 0.0, 0.3801], ["C", 0.6667, 0.1667, 0.3801], ["C", 0.8333, 0.5, 0.3801], ["C", 0.0, 0.8333, 0.3801], ["C", 0.0, 0.3333, 0.3801], ["H", 0.1667, 0.6667, 0.3557], ["H", 0.3333, 0.0, 0.3557], ["H", 0.1667, 0.1667, 0.3557], ["H", 0.3333, 0.5, 0.3557], ["H", 0.5, 0.8333, 0.3557], ["H", 0.5, 0.3333, 0.3557], ["H", 0.6667, 0.6667, 0.3557], ["H", 0.8333, 0.0, 0.3557], ["H", 0.6667, 0.1667, 0.3557], ["H", 0.8333, 0.5, 0.3557], ["H", 0.0, 0.8333, 0.3557], ["H", 0.0, 0.3333, 0.3557], ["Si", 0.001, 0.4999, 0.9992], ["Si", 0.1661, 0.8341, 0.998], ["Si", 0.9981, 0.0001, 0.0016], ["Si", 0.1715, 0.3417, 0.0001], ["Si", 0.3326, 0.6731, 0.0024], ["Si", 0.326, 0.1613, 0.9993], ["Si", 0.4986, 0.5064, 0.0003], ["Si", 0.6693, 0.8355, 0.0011], ["Si", 0.4968, 0.0012, 0.9988], ["Si", 0.665, 0.3333, 0.9999], ["Si", 0.8335, 0.6633, 0.9993], ["Si", 0.8339, 0.1674, 0.9996], ["C", 0.1638, 0.6686, 0.0144], ["C", 0.3312, 0.9994, 0.0139], ["C", 0.1658, 0.1696, 0.014], ["C", 0.3344, 0.5053, 0.0152], ["C", 0.5026, 0.8378, 0.0145], ["C", 0.496, 0.3337, 0.0126], ["C", 0.6684, 0.6674, 0.014], ["C", 0.8332, 0.002, 0.0153], ["C", 0.6659, 0.1673, 0.0133], ["C", 0.8326, 0.4986, 0.014], ["C", 0.9991, 0.8323, 0.0136], ["C", 0.001, 0.3339, 0.0138], ["Si", 0.1655, 0.6672, 0.0572], ["Si", 0.3328, 0.9995, 0.0569], ["Si", 0.1665, 0.1673, 0.0572], ["Si", 0.3333, 0.5006, 0.0577], ["Si", 0.5008, 0.8347, 0.0574], ["Si", 0.499, 0.3331, 0.0567], ["Si", 0.6671, 0.6666, 0.0572], ["Si", 0.8332, 0.0006, 0.0577], ["Si", 0.6666, 0.1665, 0.0568], ["Si", 0.8333, 0.4998, 0.057], ["Si", 0.9999, 0.8325, 0.0569], ["Si", 0.0001, 0.3332, 0.057], ["C", 0.1667, 0.5, 0.0715], ["C", 0.3333, 0.8333, 0.0715], ["C", 0.1667, 1.0, 0.0715], ["C", 0.3333, 0.3333, 0.0715], ["C", 0.5, 0.6667, 0.0715], ["C", 0.5, 0.1667, 0.0715], ["C", 0.6667, 0.5, 0.0715], ["C", 0.8333, 0.8333, 0.0715], ["C", 0.6667, 1.0, 0.0715], ["C", 0.8333, 0.3333, 0.0715], ["C", 0.0, 0.6667, 0.0715], ["C", 0.0, 0.1667, 0.0715], ["Si", 0.1667, 0.5, 0.1146], ["Si", 0.3333, 0.8333, 0.1146], ["Si", 0.1667, 1.0, 0.1146], ["Si", 0.3333, 0.3333, 0.1146], ["Si", 0.5, 0.6667, 0.1146], ["Si", 0.5, 0.1667, 0.1146], ["Si", 0.6667, 0.5, 0.1146], ["Si", 0.8333, 0.8333, 0.1146], ["Si", 0.6667, 1.0, 0.1146], ["Si", 0.8333, 0.3333, 0.1146], ["Si", 0.0, 0.6667, 0.1146], ["Si", 0.0, 0.1667, 0.1146], ["C", 0.1667, 0.6667, 0.1289], ["C", 0.3333, 0.0, 0.1289], ["C", 0.1667, 0.1667, 0.1289], ["C", 0.3333, 0.5, 0.1289], ["C", 0.5, 0.8333, 0.1289], ["C", 0.5, 0.3333, 0.1289], ["C", 0.6667, 0.6667, 0.1289], ["C", 0.8333, 0.0, 0.1289], ["C", 0.6667, 0.1667, 0.1289], ["C", 0.8333, 0.5, 0.1289], ["C", 0.0, 0.8333, 0.1289], ["C", 0.0, 0.3333, 0.1289], ["Si", 0.1667, 0.6667, 0.1719], ["Si", 0.3333, 0.0, 0.1719], ["Si", 0.1667, 0.1667, 0.1719], ["Si", 0.3333, 0.5, 0.1719], ["Si", 0.5, 0.8333, 0.1719], ["Si", 0.5, 0.3333, 0.1719], ["Si", 0.6667, 0.6667, 0.1719], ["Si", 0.8333, 0.0, 0.1719], ["Si", 0.6667, 0.1667, 0.1719], ["Si", 0.8333, 0.5, 0.1719], ["Si", 0.0, 0.8333, 0.1719], ["Si", 0.0, 0.3333, 0.1719], ["C", 1.0, 0.5, 0.1861], ["C", 0.1667, 0.8333, 0.1861], ["C", 0.0, 0.0, 0.1861], ["C", 0.1667, 0.3333, 0.1861], ["C", 0.3333, 0.6667, 0.1861], ["C", 0.3333, 0.1667, 0.1861], ["C", 0.5, 0.5, 0.1861], ["C", 0.6667, 0.8333, 0.1861], ["C", 0.5, 1.0, 0.1861], ["C", 0.6667, 0.3333, 0.1861], ["C", 0.8333, 0.6667, 0.1861], ["C", 0.8333, 0.1667, 0.1861], ["Si", 1.0, 0.5, 0.2292], ["Si", 0.1667, 0.8333, 0.2292], ["Si", 0.0, 0.0, 0.2292], ["Si", 0.1667, 0.3333, 0.2292], ["Si", 0.3333, 0.6667, 0.2292], ["Si", 0.3333, 0.1667, 0.2292], ["Si", 0.5, 0.5, 0.2292], ["Si", 0.6667, 0.8333, 0.2292], ["Si", 0.5, 1.0, 0.2292], ["Si", 0.6667, 0.3333, 0.2292], ["Si", 0.8333, 0.6667, 0.2292], ["Si", 0.8333, 0.1667, 0.2292], ["C", 0.1667, 0.6667, 0.2435], ["C", 0.3333, 0.0, 0.2435], ["C", 0.1667, 0.1667, 0.2435], ["C", 0.3333, 0.5, 0.2435], ["C", 0.5, 0.8333, 0.2435], ["C", 0.5, 0.3333, 0.2435], ["C", 0.6667, 0.6667, 0.2435], ["C", 0.8333, 0.0, 0.2435], ["C", 0.6667, 0.1667, 0.2435], ["C", 0.8333, 0.5, 0.2435], ["C", 0.0, 0.8333, 0.2435], ["C", 0.0, 0.3333, 0.2435], ["H", 0.1667, 0.6667, 0.2679], ["H", 0.3333, 0.0, 0.2679], ["H", 0.1667, 0.1667, 0.2679], ["H", 0.3333, 0.5, 0.2679], ["H", 0.5, 0.8333, 0.2679], ["H", 0.5, 0.3333, 0.2679], ["H", 0.6667, 0.6667, 0.2679], ["H", 0.8333, 0.0, 0.2679], ["H", 0.6667, 0.1667, 0.2679], ["H", 0.8333, 0.5, 0.2679], ["H", 0.0, 0.8333, 0.2679], ["H", 0.0, 0.3333, 0.2679], ["O", 0.0117, 0.7826, 0.84], ["O", 0.4894, 0.5164, 0.9626], ["O", 0.5257, 0.7495, 0.9132], ["O", 0.612, 0.0297, 0.8859], ["Zr", 0.8929, 0.3733, 0.8092], ["O", 0.7917, 0.7477, 0.8891], ["O", 0.6841, 0.841, 0.9638], ["Lu", 0.4398, 0.0541, 0.6981], ["O", 0.1505, 0.6572, 0.7232], ["O", 0.8229, 0.5324, 0.7147], ["Zr", 0.2201, 0.4331, 0.8693], ["O", 0.5075, 0.9841, 0.6615], ["O", 0.4433, 0.8748, 0.8282], ["O", 0.1607, 0.323, 0.662], ["Zr", 0.4312, 0.3128, 0.8159], ["O", 0.5527, 0.4522, 0.782], ["O", 0.2696, 0.2764, 0.7788], ["Lu", 0.0392, 0.7566, 0.6989], ["O", 0.1885, 0.3597, 0.9622], ["O", 0.0787, 0.9779, 0.909], ["O", 0.2713, 0.8808, 0.8828], ["Lu", 0.4235, 0.8069, 0.8769], ["O", 0.5827, 0.4228, 0.8464], ["O", 0.269, 0.3082, 0.8403], ["O", 0.3759, 0.4299, 0.9031], ["O", 0.8187, 0.0063, 0.724], ["O", 0.6568, 0.3579, 0.6596], ["O", 0.0566, 0.393, 0.8371], ["O", 0.8673, 0.5332, 0.7893], ["O", 0.9624, 0.3119, 0.7147], ["Lu", 0.0808, 0.2001, 0.8112], ["O", 0.8415, 0.0211, 0.909], ["O", 0.4805, 0.4853, 0.6597], ["O", 0.915, 0.0669, 0.8442], ["O", 0.1751, 0.8333, 0.6618], ["Lu", 0.2443, 0.9131, 0.8291], ["O", 0.615, 0.6714, 0.7241], ["O", 0.1158, 0.0101, 0.8053], ["O", 0.8575, 0.6792, 0.6611], ["Zr", 0.3268, 0.3134, 0.6893], ["Lu", 0.5384, 0.75, 0.8091], ["Zr", 0.2956, 0.7964, 0.7533], ["Lu", 0.4992, 0.7546, 0.6922], ["O", 0.6589, 0.9642, 0.782], ["Zr", 0.5658, 0.0694, 0.804], ["O", 0.7523, 0.7601, 0.7997], ["O", 0.3331, 0.6849, 0.9657], ["O", 0.6508, 0.4438, 0.9057], ["Lu", 0.7567, 0.8362, 0.7532], ["O", 0.4441, 0.628, 0.8502], ["O", 0.6481, 0.2119, 0.7206], ["O", 0.2465, 0.5947, 0.897], ["Lu", 0.8358, 0.4651, 0.933], ["O", 0.9937, 0.9999, 0.9644], ["O", 0.2376, 0.9336, 0.7245], ["O", 0.442, 0.1386, 0.8324], ["O", 0.6652, 0.8086, 0.6616], ["Lu", 0.9603, 0.9165, 0.8673], ["O", 0.3916, 0.6646, 0.7725], ["Zr", 0.9443, 0.7488, 0.7965], ["O", 0.8349, 0.1754, 0.6607], ["Zr", 0.2552, 0.9745, 0.9237], ["Lu", 0.8437, 0.8269, 0.9353], ["O", 0.3222, 0.6552, 0.661], ["O", 0.7386, 0.2167, 0.8371], ["O", 0.3316, 0.4998, 0.7098], ["Lu", 0.9704, 0.1245, 0.6901], ["Lu", 0.5991, 0.2531, 0.8755], ["O", 0.9649, 0.849, 0.7527], ["Lu", 0.0276, 0.1795, 0.9371], ["O", 0.423, 0.1577, 0.9063], ["Lu", 0.643, 0.9808, 0.9346], ["Lu", 0.4753, 0.333, 0.9372], ["Lu", 0.5866, 0.5724, 0.8791], ["Lu", 0.6801, 0.405, 0.7509], ["O", 0.9971, 0.5011, 0.6606], ["O", 0.4926, 0.0015, 0.9615], ["O", 0.4938, 0.367, 0.7191], ["Zr", 0.8406, 0.1595, 0.8756], ["O", 0.4647, 0.8879, 0.723], ["O", 0.6595, 0.3366, 0.9622], ["O", 0.348, 0.1673, 0.6622], ["O", 0.3921, 0.0184, 0.7773], ["O", 0.0604, 0.2752, 0.8928], ["Lu", 0.8081, 0.3392, 0.6864], ["Lu", 0.1869, 0.051, 0.7567], ["O", 0.0033, 0.9914, 0.6612], ["O", 0.8133, 0.3146, 0.8969], ["Lu", 0.4049, 0.4809, 0.753], ["O", 0.1696, 0.8429, 0.9606], ["O", 0.1553, 0.7733, 0.7888], ["Zr", 0.3575, 0.5748, 0.9342], ["O", 0.8331, 0.6543, 0.9613], ["O", 0.9979, 0.4936, 0.9626], ["O", 0.955, 0.264, 0.7828], ["Lu", 0.7934, 0.1624, 0.7469], ["O", 0.8363, 0.1582, 0.9618], ["Lu", 0.6702, 0.5643, 0.6875], ["O", 0.312, 0.1487, 0.9616], ["O", 0.1699, 0.1721, 0.717], ["O", 0.7011, 0.2554, 0.7804], ["Lu", 0.1482, 0.5, 0.693]]}, "definitions": "The barrier for holes is the channel's valence edge less the insulator's, and that for electrons is the insulator's conduction edge less the channel's. By our own rule, the glass's valence edge passes over one filled level for every 20 anions, which in oxides usually puts it 0.2 to 0.7 eV under the highest, and with nitrogen can put it further. Its conduction edge passes over up to as many empty levels that are spread over fewer than ten atoms.", "run_times": ["r²SCAN and HSE06 on the channel's crystal (8 atoms): 8 s on 16 vCPUs (Intel Xeon).", "melt, quench and vibrations of the glass with PET-MAD, 6 runs (98 atoms): 1,719 to 1,880 s each on 4 vCPUs (AMD EPYC).", "r²SCAN relaxation of the glass in the DFT code, 6 runs (98 atoms): 248 to 1,108 s each on 16 vCPUs (AMD EPYC, Intel Xeon).", "levels of the glass in the DFT code, once with HSE06 and twice with dielectric-dependent PBE0, 6 runs (98 atoms): 368 to 1,515 s each on 16 vCPUs (AMD EPYC, Intel Xeon).", "melt and quench of the insulator on the channel with PET-MAD, 10 runs (270 atoms): 746 to 1,588 s each on 16 vCPUs (AMD EPYC, Intel Xeon).", "r²SCAN relaxation of the stack in the DFT code, 10 runs (366 atoms): 353 to 1,297 s each on 16 vCPUs (Intel Xeon)."]}